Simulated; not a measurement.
{"formula": "Cs4MnCl6", "space_group": "Cc", "property": "electric field gradients and quadrupole couplings", "method": {"name": "r²SCAN+U+rVV10 (U = 1.7 eV on Mn)", "program": "dft", "known_error": "In our tests on 74 crystals, none a known magnet or with a U, 83 quadrupole couplings lay typically 10% from the measured ones, but small ones can be far off, and in four salts with nearly degenerate d orbitals Fe's Mössbauer splittings were mostly 1.6 to 3 times too large."}, "notes": ["The gradients are for atoms at rest. Vzz is the tensor's principal value of largest size. A coupling is the size of eQVzz/h, for the isotope's tabulated quadrupole moment Q (Stone, IAEA, INDC(NDS)-0833, 2021). A site's number counts its element's sites in the structure's order.", "The gradients are those of the magnetic state, whose order, uneven filling of the orbitals or slight distortion can give a site a gradient or an asymmetry that the structure's symmetry forbids. Where it makes a site's atoms differ, the largest is given. An NQR line leaves out the hyperfine field of that order, which would split it.", "The remaining notes are on the crystal's structure and ground state.", "In our tests on five chlorides and bromides, the gap in r²SCAN with a U was up to 1.5 eV too narrow.", "r²SCAN+U+rVV10 can choose the wrong magnetic order, or give one to a crystal that really has none."], "caution": "Some of these results are doubtful; see the notes after them.", "values": {"sites": {"Cs1": {"Vzz_1e21_V_per_m2": 6.21, "asymmetry": 0.91, "isotope": "133Cs", "quadrupole_coupling_size_MHz": 0.515, "highest_NQR_line_MHz": 0.101}, "Cs2": {"Vzz_1e21_V_per_m2": 4.08, "asymmetry": 0.13, "isotope": "133Cs", "quadrupole_coupling_size_MHz": 0.338, "highest_NQR_line_MHz": 0.072}, "Cs3": {"Vzz_1e21_V_per_m2": 6.41, "asymmetry": 0.41, "isotope": "133Cs", "quadrupole_coupling_size_MHz": 0.532, "highest_NQR_line_MHz": 0.112}, "Cs4": {"Vzz_1e21_V_per_m2": -7.81, "asymmetry": 0.53, "isotope": "133Cs", "quadrupole_coupling_size_MHz": 0.648, "highest_NQR_line_MHz": 0.135}, "Mn": {"Vzz_1e21_V_per_m2": 0.74, "asymmetry": 0.84, "isotope": "55Mn", "quadrupole_coupling_size_MHz": 5.93, "highest_NQR_line_MHz": 1.61}, "Cl1": {"Vzz_1e21_V_per_m2": -1.18, "asymmetry": 0.48, "Vzz_axis": "at 37° to its shortest bond (to Cs)", "isotope": "35Cl", "quadrupole_coupling_size_MHz": 2.34, "highest_NQR_line_MHz": 1.21}, "Cl2": {"Vzz_1e21_V_per_m2": 6.26, "asymmetry": 0.01, "Vzz_axis": "towards a neighbouring Mn", "isotope": "35Cl", "quadrupole_coupling_size_MHz": 12.4, "highest_NQR_line_MHz": 6.19}, "Cl3": {"Vzz_1e21_V_per_m2": 1.18, "asymmetry": 0.74, "Vzz_axis": "at 70° to its shortest bond (to Cs)", "isotope": "35Cl", "quadrupole_coupling_size_MHz": 2.33, "highest_NQR_line_MHz": 1.27}, "Cl4": {"Vzz_1e21_V_per_m2": 5.89, "asymmetry": 0.03, "Vzz_axis": "towards a neighbouring Mn", "isotope": "35Cl", "quadrupole_coupling_size_MHz": 11.6, "highest_NQR_line_MHz": 5.82}, "Cl5": {"Vzz_1e21_V_per_m2": 5.81, "asymmetry": 0.07, "Vzz_axis": "towards a neighbouring Mn", "isotope": "35Cl", "quadrupole_coupling_size_MHz": 11.5, "highest_NQR_line_MHz": 5.74}, "Cl6": {"Vzz_1e21_V_per_m2": 6.44, "asymmetry": 0.14, "Vzz_axis": "towards a neighbouring Mn", "isotope": "35Cl", "quadrupole_coupling_size_MHz": 12.7, "highest_NQR_line_MHz": 6.38}}}, "structure": {"cell": {"a": 17.807, "b": 6.888, "c": 13.259, "beta": 106.55}, "sites": [["Cs", "4a", 0, 0.0683, 0], ["Cs", "4a", 0.0657, 0.4085, 0.3301], ["Cs", "4a", 0.2017, 0.1557, 0.7302], ["Cs", "4a", 0.3249, 0.2969, 0.1537], ["Mn", "4a", 0.3073, 0.1795, 0.4794], ["Cl", "4a", 0.0189, 0.1148, 0.7496], ["Cl", "4a", 0.1885, 0.0244, 0.4718], ["Cl", "4a", 0.1301, 0.4246, 0.1066], ["Cl", "4a", 0.2887, 0.4847, 0.3964], ["Cl", "4a", 0.3771, 0.2157, 0.657], ["Cl", "4a", 0.3878, -0.0027, 0.4023]], "relaxed_in": "r²SCAN+U+rVV10 (U = 1.7 eV on Mn)", "starting_structure": "a calculated one from the Alexandria database"}, "ground_state": {"method": "r²SCAN+U+rVV10", "program": "dft", "energy_above_hull_meV_per_atom": 66, "magnetic_order": "antiferromagnetic", "kind_of_order_is_decided_in_this_method": false}, "notes_on_the_results": {"notes": ["By Löwdin's projections, Cl2's p orbital along the axis of Vzz holds 1.79 electrons, and the two across it 1.86 each on average; Cl4's p orbital along the axis of Vzz holds 1.79 electrons, and the two across it 1.87 each on average; Cl6's p orbital along the axis of Vzz holds 1.80 electrons, and the two across it 1.88 each on average. These counts move charge from anions to cations, so they compare only between sites with like neighbours, and to about 0.03 electron. In our tests an imbalance of under 0.2 electron followed the gradient poorly.", "Where the asymmetry is near 1, Vzz's sign and axis say little.", "The remaining notes are on the crystal's structure and ground state.", "The crystal's relaxation moved far from the starting structure.", "The magnetic order is undecided, since the lowest states are too close to rank with confidence.", "The gap depends on the order: in r²SCAN+U+rVV10 and on the same k-points, another state, with a net moment of 5.0 μB per formula unit, has a gap that is 0.15 eV narrower."]}, "run_times": {"this_property": ["r²SCAN+U+rVV10 single point with electric field gradients (22 atoms, 60 k-points, spin-polarised): 2.3 min on 16 vCPUs (Intel Xeon).", "r²SCAN+U+rVV10 single point (22 atoms, 60 k-points, spin-polarised): 2.6 min on 16 vCPUs (Intel Xeon).", "Together these used 78 vCPU-minutes."]}}